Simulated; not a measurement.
{"step": "CH3I* → CH3* + I*", "face": "IrSi(011)", "about": "Part of a network of reactions for the thermal atomic layer deposition of IrSi on itself. The slab was cut from the crystal at rev-vdW-DF2's lattice (a = 5.556, b = 3.295, c = 6.265 Å), and is 7.4 Å thick, with its lowest 50% of atoms held and Si outermost. In rev-vdW-DF2 it had the lowest surface energy, by only 1 to 3%, of 38 endings of 9 low-index faces that aren't polar, each in its smallest cell, at chemical potentials midway between those of the film's equilibria with its two neighbouring solids. In rev-vdW-DF2's tests of this slab with Cl, CO and an adatom, a finer k-mesh than the energies' moved an energy of adsorption by up to 0.03 eV (1.6%), and more held layers by 0.07 eV (4.1%), where the percentages are of those energies' mean size.", "method": "Plane-wave PAW DFT in our DFT code. rev-vdW-DF2 made the structures and vibrations, from starts that learned potentials proposed, and r²SCAN+rVV10, optB88-vdW and RPBE are single points on those structures. optB88-vdW is close kin to rev-vdW-DF2, so their agreement shows little, and RPBE has no dispersion, so it binds large fragments too weakly. A star marks what is adsorbed. Each fragment is alone in its cell on a clean face, where a film that grows is crowded and rough. Energies are electronic, with no zero-point energy unless they say so. The slab is Ir48Si48, with its lowest 48 atoms held, in a cell of 1.57 nm² by 25 Å, with a dipole correction. Its k-mesh is 2×2 shifted for structures and 2×2 shifted for energies, which are extrapolated from a Gaussian smearing of 0.2 eV. Each energy had a search for lower electronic states. rev-vdW-DF2's also tested for a magnet, and the other methods have spin only where it found one. Wavenumbers are with the slab held still, so by the reduced mass the stretch of a bond to one of its atoms is too low, by up to about half where that atom is much the lighter. Reactants and products are each at their lowest found, and apart, from runs that aren't among those timed here. Free molecules and solids were relaxed in rev-vdW-DF2 too, in cells and meshes of their own, and each method has one cutoff for them and the slab. Atoms count as bonded within 1.22 times the sum of their covalent radii plus 0.1 Å, and hollows of different stacking aren't told apart.", "search": "The learned potential PET-MAD began 18 scans and 40 guesses with the bonds half made, and refined the lowest, which it also tried at 24 other places. Another learned potential climbed from 32 copies of the lowest tops. DFT tried 3 of the lowest paths, and a lower one may exist. Moves between sites and conformers are taken to be faster than the step. One calculator jumped between all these structures, which is the likely cause of any warning on its trajectory's energy.", "known_errors": ["Against 15 barriers of small molecules on Ru, Rh, Ir and NiAl, derived from measurements (three are those of functionals that match molecular beams, one of them RPBE), the mean absolute error was 0.41 eV (46% of the mean size) in rev-vdW-DF2, 0.50 (55%) in r²SCAN+rVV10, 0.35 (39%) in optB88-vdW and 0.16 (18%) in RPBE. On average rev-vdW-DF2 put the 7 from the gas 0.56 eV (77%) too low, the 5 splittings on the surface 0.29 eV (31%) too low and the 3 recombinations 0.28 eV (22%) too high. In rev-vdW-DF2, 29 differences between them of over 0.2 eV (0.87 on average) were 58% off, and 86% had the right sign. So rev-vdW-DF2 missed our pass mark (0.2 eV and 25%, with differences under 50% off and 85% right in sign). RPBE met it. Trends between faces are barely tested. No measured case had a halogen, a precursor or a large ligand, or was on Mo or a silicide.", "A random 162 steps were searched again on PET-MAD alone, about three times as hard and from another seed. In rev-vdW-DF2 its top was over 0.1 eV lower (about 14% of a typical barrier) in 24, and that much higher in 11. Only 10 of the lower ones were converged saddles that lead to the products, and those were at most 0.5 eV lower.", "As a test of the program alone, VASP made r²SCAN+rVV10 single points on the same structures for 1099 steps of smaller fragments without spin. Its barriers differed from our DFT code's by a mean 0.004 eV (0.6% of their mean size), and by at most 0.03."], "outcome": "The top is a saddle that was converged on DFT's forces, with a negative curvature along its mode. DFT relaxations from its two sides gave the structures before and after it. Those could stop at 0.05 eV/Å, so either may be a shelf and no true minimum.", "top_above_the_reactants_eV": {"rev-vdW-DF2": 0.53, "r²SCAN+rVV10": 0.46, "optB88-vdW": 0.56, "RPBE": 0.67, "range": "0.21 eV, 38% of their mean size (0.10 eV without RPBE)"}, "top_above_the_free_molecule_eV": {"rev-vdW-DF2": -0.11, "r²SCAN+rVV10": -0.25, "optB88-vdW": -0.1, "RPBE": 0.69, "range": "0.94 eV, 327% of their mean size (0.15 eV without RPBE)", "signs": "differ, but only by RPBE's"}, "reaction_energy_eV": {"rev-vdW-DF2": -1.69, "r²SCAN+rVV10": -1.96, "optB88-vdW": -1.7, "RPBE": -1.79, "range": "0.27 eV, 15% of their mean size (0.27 eV without RPBE)", "signs": "agree"}, "rates": {"about": "By transition-state theory, at kT/h over the highest in free energy of the top and the two sides, with no tunnelling, diffusion or count of equivalent paths. Where two fragments meet, a constant is per site, and is to be multiplied by both coverages. The adsorbate's atoms vibrate harmonically on a rigid slab, with imaginary modes and those under 50 cm⁻¹ raised to that, which understates the entropy of what is loosely bound.", "°C": [200, 300, 400], "forward": {"rev-vdW-DF2_zero_point_change_to_the_top_eV": -0.04, "rev-vdW-DF2_prefactor_over_the_top_at_300_°C_per_s": "1.4e+12", "log10_rate_constant_per_s": {"rev-vdW-DF2": [6.9, 7.8, 8.5], "r²SCAN+rVV10": [7.6, 8.4, 9.0], "optB88-vdW": [6.6, 7.6, 8.3], "RPBE": [5.4, 6.6, 7.5], "range": [2.2, 1.8, 1.5], "range_without_RPBE": [1.0, 0.8, 0.7]}}, "backward": {"rev-vdW-DF2_zero_point_change_to_the_top_eV": -0.03, "rev-vdW-DF2_prefactor_over_the_top_at_300_°C_per_s": "5.5e+12", "log10_rate_constant_per_s": {"rev-vdW-DF2": [-10.7, -6.6, -3.7], "r²SCAN+rVV10": [-12.8, -8.3, -5.2], "optB88-vdW": [-11.1, -6.9, -4.0], "RPBE": [-13.2, -8.7, -5.4], "range": [2.5, 2.1, 1.7], "range_without_RPBE": [2.1, 1.7, 1.5]}}, "from_the_gas": {"about": "Of an ideal gas that is trapped at every collision, and then either leaves or takes this step, on 15 sites a nm².", "collisions_per_site_and_s_at_10_Pa": [6800.0, 6200.0, 5700.0], "log10_chance_per_collision": {"rev-vdW-DF2": [-2.0, -2.1, -2.1], "r²SCAN+rVV10": [-0.6, -0.9, -1.1], "optB88-vdW": [-2.2, -2.2, -2.2], "RPBE": [-10.5, -9.1, -8.1], "range": [9.9, 8.2, 7.0], "range_without_RPBE": [1.6, 1.3, 1.1]}}}, "in_rev-vdW-DF2": {"apart": {"CH3I*": "I to 1 Ir", "CH3*": "C to 1 Si", "I*": "I to 1 Si"}, "along_the_path": {"before": {"eV_against_the_top_on_the_structures_mesh": -0.51, "parting_C1–I5_Å": 2.16, "bonded": "I to 1 Si"}, "top": {"eV_against_the_top_on_the_structures_mesh": 0.0, "parting_C1–I5_Å": 2.62, "bonded": "I to 1 Si"}, "after": {"eV_against_the_top_on_the_structures_mesh": -1.19, "parting_C1–I5_Å": 3.96, "bonded": "C to 1 Ir; I to 1 Si"}}, "at_the_top": {"bonds_to_the_slab_Å": {"I5–Si(s)": [2.67]}, "own_bonds_Å": {"C1–H2": 1.09, "C1–H3": 1.08, "C1–H4": 1.09, "C1–I5": 2.62}, "bader_charge_e": -0.1, "bader_charges_e": {"C1": -0.16, "H2": 0.1, "H3": 0.1, "H4": 0.07, "I5": -0.2}, "work_function_eV": {"clean": 4.95, "with_it": 4.72}, "largest_move_of_a_slab_atom_Å": 0.13, "wavenumbers_cm-1": "357i 34 44 92 100 194 243 712 820 847 1315 1361 2973 3145 3209", "structure_Å": "C1 0.00 0.00 1.91; H2 -0.42 -0.83 1.35; H3 -0.08 1.02 1.56; H4 0.67 -0.23 2.74; I5 -2.47 0.25 2.73; Si(s) -2.97 0.39 0.11"}}, "notes": ["No barrier was sought between the gas and its adsorbed state."], "run_times": ["a search for a fragment's poses with the learned potential PET-MAD (101 atoms): 137 s on 16 vCPUs (AMD EPYC).", "a search for a step's saddles with the learned potential PET-MAD (101 atoms): 1,804 s on 16 vCPUs (Intel Xeon).", "rev-vdW-DF2 search for a saddle and its ends in our DFT code, with the learned potential PET-MAD choosing the steps (101 atoms): 3,935 s on 16 vCPUs (Intel Xeon).", "rev-vdW-DF2 relaxation of a slab in our DFT code (96 atoms): 55 s on 16 vCPUs (AMD EPYC).", "rev-vdW-DF2 single point on a slab in our DFT code, with a search for lower electronic states, 3 runs (96 to 101 atoms): 29 to 373 s each on 16 vCPUs (AMD EPYC).", "r²SCAN+rVV10 single point on a slab in our DFT code, with a search for lower electronic states, 2 runs (96 to 101 atoms): 116 to 214 s each on 16 vCPUs (AMD EPYC, Intel Xeon).", "optB88-vdW single point on a slab in our DFT code, with a search for lower electronic states, 2 runs (96 to 101 atoms): 31 to 113 s each on 16 vCPUs (AMD EPYC, Intel Xeon).", "RPBE single point on a slab in our DFT code, with a search for lower electronic states, 2 runs (96 to 101 atoms): 21 to 36 s each on 16 vCPUs (AMD EPYC, Intel Xeon).", "searches for saddles and their ends with a learned potential, and not DFT (101 atoms): 24 s on one shared H100.", "rev-vdW-DF2 force constants of an adsorbate by finite differences in our DFT code (101 atoms): 574 s on 16 vCPUs (AMD EPYC)."]}